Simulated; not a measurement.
{"formula": "CsLuW2O8", "space_group": "P2/c", "property": "spin–orbit splittings at the band edges", "method": {"name": "r²SCAN with spin–orbit coupling", "program": "dft", "known_error": "In our tests on 11 semiconductors with no atom heavier than tellurium, r²SCAN's split-off energies were typically 5% under the measured ones (in Carrier and Wei, arXiv:cond-mat/0403409), while its gaps are usually too narrow, and its spin splittings have had only one test against measurement (Sakano et al., arXiv:1205.3005)."}, "notes": ["The bands, and so the gap, were made self-consistent with spin–orbit coupling, with no atom moved.", "The crystal has an inversion, which with time reversal keeps every level twofold, so no band's spins are split.", "r²SCAN puts lutetium's filled 4f level too high, so it may form the valence top here or mix into it, where a real crystal's doesn't.", "The remaining notes are on the crystal's structure and ground state.", "In a wide-gap oxide of Ti, V, Nb, Ta, Mo or W, the gap in r²SCAN is typically 0 to 15% below the measured edge of absorption, by our tests."], "values": {"r²SCAN_gap_without_the_coupling_eV": 3.85, "r²SCAN_gap_with_the_coupling_eV": 3.8, "valence_top_at": "Γ", "conduction_bottom_at": "Γ", "valence_spin_splitting_meV": 0, "valence_spin_splitting_coefficient_α_eV_Å": 0, "conduction_spin_splitting_meV": 0, "conduction_spin_splitting_coefficient_α_eV_Å": 0}, "structure": {"cell": {"a": 9.58, "b": 5.103, "c": 7.36, "beta": 95.17}, "sites": [["Cs", "2e", 0, 0.0868, 0.25], ["Lu", "2f", 0.5, 0.0211, 0.25], ["W", "4g", 0.3121, 0.482, 0.4987], ["O", "4g", 0.145, 0.3913, 0.9573], ["O", "4g", 0.2959, 0.183, 0.6224], ["O", "4g", 0.3346, 0.3442, 0.2662], ["O", "4g", 0.4496, 0.2535, 0.9754]], "relaxed_in": "r²SCAN", "starting_structure": "a measured one from the Crystallography Open Database"}, "ground_state": {"method": "r²SCAN", "program": "dft", "energy_above_hull_meV_per_atom": 0, "magnetic_order": "none"}, "notes_on_the_results": {"notes": ["Without the coupling, neither edge is a threefold level that lies clear of the other bands, so no split-off energy is given."]}, "run_times": {"this_property": ["r²SCAN+SOC single point with band energies (24 atoms, 32 k-points, with a search for the band edges over many further k-points): 27 s on 16 vCPUs (AMD EPYC)."]}}